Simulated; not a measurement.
{"formula": "Fe2SnBr6Cl2", "space_group": "P-3", "property": "magnetic ground state among collinear orders", "method": {"name": "r²SCAN+U+rVV10 (U = 2.5 eV on Fe)", "program": "dft", "known_error": "On oxides and halides with a U in our tests, it told rightly whether a magnet has a net moment or is an antiferromagnet in 158 of 184, missed measured ordered moments by 0.3 μB on average, and gave an order to 10 of 11 that really have none. Its competing phases and elements may have used any of our builds. Put on one zero, their energies agreed within 0.13 meV per atom in nine of ten, but about one magnetic run in fifty ended in another state."}, "notes": ["The moments are spins alone, and a site's is that within a sphere whose radius is about 0.4 of its atom's shortest bond.", "The values with spin–orbit coupling rest on a further run, with no atom moved and the spins started along c. All the others leave it out.", "In our tests on five chlorides and bromides, the gap in r²SCAN with a U was up to 1.5 eV too narrow."], "caution": "Some of these results are doubtful; see the notes after them.", "values": {"magnetic_order": "antiferromagnetic", "kind_of_order_is_decided_in_this_method": true, "net_moment_μB_per_formula_unit": 0.0, "site_moments_μB": {"Fe": [3.78, -3.78], "Br": [0.1, -0.1], "Cl": [0.19, -0.19]}, "with_spin_orbit": {"sizes_of_spin_moments_μB": {"Fe": 3.78, "Cl": 0.19}}, "without_it_on_the_same_k_points": {"sizes_of_spin_moments_μB": {"Fe": 3.78, "Cl": 0.19}}, "list_of_orders": [{"order": "the ground state's order (spins opposed in all of the Fe–Fe pairs at 5.88 Å and all at 6.43 Å)", "energy_meV_per_magnetic_atom": -16.5}, {"order": "spins opposed in 2/3 of the Fe–Fe pairs at 5.88 Å and 1/3 at 6.43 Å", "energy_meV_per_magnetic_atom": -15.6}, {"order": "spins opposed in 1/3 of the Fe–Fe pairs at 5.88 Å and 1/3 at 6.43 Å", "energy_meV_per_magnetic_atom": -15.1}, {"order": "spins opposed in none of the Fe–Fe pairs at 5.88 Å and all at 6.43 Å", "energy_meV_per_magnetic_atom": -14.9}, {"order": "parallel spins", "energy_meV_per_magnetic_atom": 0}]}, "structure": {"cell": {"a": 6.802, "c": 9.441}, "sites": [["Fe", "2d", "1/3", "2/3", 0.2691], ["Sn", "1a", 0, 0, 0], ["Br", "6g", -0.0061, 0.3485, 0.1821], ["Cl", "2d", "1/3", "2/3", 0.4959]], "relaxed_in": "r²SCAN+U+rVV10 (U = 2.5 eV on Fe)", "starting_structure": "a calculated one from the Alexandria database"}, "ground_state": {"method": "r²SCAN+U+rVV10", "program": "dft", "energy_above_hull_meV_per_atom": 173}, "notes_on_the_results": {"notes": ["By their coarse meshes of k-points, the list's energies can be several meV off.", "Spins are opposed in all of the Fe–Fe pairs at 5.87 Å and in all at 6.42 Å. The spins form alternating (001) layers, 4.4 to 5.1 Å apart.", "This is the lowest state found from nine collinear starts. The list's distances and energies, per Fe, are from rougher runs with fewer k-points, on the structure relaxed from parallel spins. With the two compared states relaxed and with the full k-points, this state lies 16.9 meV per Fe below parallel spins. The list leaves out further states, from −9.2 up."]}}